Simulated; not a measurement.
{"material": "amorphous SiO₂/largely crystalline HfO₂ with an oxide layer of 75% Be and 25% Li", "family": "dipole layers between amorphous silica and largely crystalline hafnia", "design": {"dopant": "Li", "codopant": "Be", "share": 75}, "added_cations_1e14_per_cm2": {"Be": 5.44, "Li": 1.81}, "method": "Learned potentials made this structure. NEP89 quenched the two films, and PET-MAD relaxed them, and then, with every mass set to 25 u, melted the middle of the stack at 5000 K, held it at 3200 K for 4.5 ps, cooled it to 1400 K in 9 ps and then to 100 K, and relaxed it. r²SCAN at 500 eV (PAW, Γ point, dipole correction) then relaxed it for up to 12 steps, towards 0.12 eV/Å. Atoms tagged 0 stayed where the potentials put them, and those tagged 2 moved as one body. The undoped stacks' and crystalline oxides' values were calculated beforehand in the DFT code, with the same PAW files. A threshold shift is the vacuum step of a blank, which is the same stack with a layer of HfO₂, less this stack's.", "check_against_measurements": "This method missed its check: for six elements, differences between mean shifts were 0.32 V off, where 0.25 was allowed and predicting no change gives 0.44. That supports a large change's direction, and not its size. The other quantities are unchecked. No measured shift was compared for Be. No measured shift was compared for Li.", "limits": "There is no silicon channel, gate metal or fixed charge, and the layer was put at the interface by hand. The potentials have no explicit long-range electrostatics. PET-MAD's energies favour large dipoles more than r²SCAN's do, so it probably exaggerates differences between layers. The slab's free faces can set its gap. The melt's height is fixed by an assumed volume for each oxide, which the added thickness mostly repeats.", "note": "This is one small glass. Its step scatters from glass to glass by 0.6 to 1.2 V, depending on the layer, so only the mean of many is a prediction. A state's shares are as the DFT code divides it among the atoms, and another division would give other shares.", "zero_of_the_shifts": "The blank only adds HfO₂ to HfO₂, which should shift nothing, yet its vacuum step lies 0.26 ± 0.05 V from that of the stack with no layer, for an unknown cause. So the zero of these shifts is unsure by about that much, and those from the blank were mostly more negative than the measured ones. This layer's mean shift is negative from the blank and positive from the stack with no layer, so the calculation doesn't show which way it moves a threshold.", "threshold_shift_of_all_cells_V": {"mean": -0.21, "standard_error": 0.079, "cells": 128, "mean_from_the_stack_with_no_layer": 0.055}, "r2SCAN": {"vacuum_step_hafnia_less_silica_eV": -0.784, "slab_gap_eV": 4.327, "highest_filled_state_shares": {"Si": 0.01, "O": 0.94, "Hf": 0.03, "Be": 0.02, "Li": 0.0}, "lowest_empty_state_shares": {"Si": 0.0, "O": 0.4, "Hf": 0.6, "Be": 0.0, "Li": 0.0}, "threshold_shift_V": -1.19, "largest_force_left_eV_per_angstrom": 0.092, "dopants": {"Be": {"effective_coordination_number": 3.37, "oxygen_bond_angstrom": 1.593, "share_of_its_oxygens_on_Si": 0.58, "share_of_its_oxygens_on_Hf": 0.74}, "Li": {"effective_coordination_number": 2.81, "oxygen_bond_angstrom": 1.924, "share_of_its_oxygens_on_Si": 1.0, "share_of_its_oxygens_on_Hf": 0.0}}, "Si_O_Si_bridges": 38, "oxygens_on_one_Si": 20, "O_O_bonds": 0}, "structure_from_the_learned_potentials": {"cell_angstrom": [10.5, 10.5, 28.0], "elements": "Si Si O O O Si O Si Si O O Si O O Si O O O O O O Si O O Si Si Si Si O O O Si O O O O Si O Si O O O O O Si O O O Si O O Si O Si O O Si O O O Si O Si O O O O O Si O Si O O O O Hf O Hf O Hf O O Hf O Hf Hf O O Hf O O O Hf O Hf O Hf O O O Hf O Hf O Hf Hf O Hf O O O O O O O O O O O O Hf O O O O Hf Hf O O Hf O O O Hf Hf Hf O Hf O O Hf O O O Be Be O Be O Li O Be O O Li Be O Be O", "tags": "011011000100011110110110101111011001110111111100100100111010000011000100212111112222122221121212211111221112212111212121221212121222212221112211111111111111111", "positions_angstrom": [[5.265, 9.789, 6.477], [7.468, 5.818, 9.542], [0.877, 2.186, 17.662], [4.364, 3.748, 6.882], [8.556, 5.344, 10.647], [10.175, 4.996, 15.337], [2.082, 4.79, 7.532], [4.171, 7.804, 8.49], [0.012, 1.104, 7.204], [2.887, 9.848, 12.43], [4.382, 6.175, 8.209], [0.307, 8.926, 6.212], [2.952, 1.602, 7.687], [8.962, 0.737, 14.569], [9.272, 9.39, 11.338], [5.37, 7.962, 12.441], [3.116, 4.132, 12.846], [5.263, 8.869, 7.854], [9.622, 3.015, 11.231], [8.718, 0.424, 11.133], [6.665, 4.502, 9.002], [4.96, 7.155, 11.086], [1.795, 2.943, 9.401], [0.81, 10.486, 6.315], [9.969, 10.076, 14.975], [8.231, 9.89, 6.449], [1.446, 9.285, 12.825], [5.509, 7.358, 13.97], [0.738, 5.342, 14.208], [5.187, 0.237, 11.313], [0.596, 0.721, 8.702], [8.388, 1.984, 11.503], [7.035, 2.152, 15.746], [3.448, 6.298, 5.841], [4.139, 8.991, 5.551], [4.47, 6.169, 14.187], [3.694, 0.563, 11.713], [7.284, 2.283, 10.338], [2.056, 1.378, 9.02], [4.706, 3.431, 14.831], [9.197, 8.43, 10.015], [0.844, 10.028, 14.149], [6.339, 6.728, 10.309], [5.237, 3.734, 11.15], [9.948, 4.493, 10.59], [3.622, 1.683, 12.925], [1.498, 8.148, 5.421], [10.365, 4.466, 9.008], [7.467, 1.388, 14.392], [6.758, 9.815, 5.79], [2.825, 8.132, 7.632], [6.097, 3.302, 9.914], [8.307, 6.558, 8.301], [2.994, 7.885, 6.024], [4.146, 8.113, 10.053], [2.824, 0.794, 10.303], [3.42, 2.925, 13.944], [8.932, 0.849, 6.841], [0.342, 9.523, 11.665], [9.318, 9.075, 5.523], [3.603, 5.219, 7.102], [0.397, 2.699, 7.093], [4.455, 2.186, 7.488], [5.073, 0.924, 6.651], [5.287, 8.55, 15.053], [0.628, 5.254, 11.372], [5.297, 2.321, 8.887], [10.45, 8.149, 7.63], [1.056, 3.74, 8.202], [3.875, 6.009, 11.464], [9.045, 8.014, 8.46], [8.076, 9.159, 7.882], [2.19, 5.596, 22.519], [3.651, 7.82, 17.317], [9.186, 5.596, 22.516], [9.107, 8.272, 17.109], [5.655, 7.009, 18.705], [3.849, 6.014, 18.483], [9.024, 6.065, 15.652], [7.425, 0.42, 18.481], [9.179, 2.786, 22.575], [2.184, 0.345, 22.525], [0.437, 1.637, 22.153], [0.44, 0.384, 20.57], [9.448, 3.232, 17.383], [9.192, 9.475, 21.056], [9.19, 0.347, 22.527], [0.436, 3.11, 20.767], [3.938, 6.886, 22.151], [9.175, 8.631, 14.956], [0.548, 4.875, 16.805], [5.687, 8.035, 22.579], [7.259, 5.749, 18.429], [5.683, 0.345, 22.512], [1.898, 5.817, 12.73], [7.445, 0.378, 20.569], [2.188, 4.223, 21.048], [9.541, 4.439, 18.971], [2.18, 7.099, 19.092], [4.73, 10.358, 16.569], [5.752, 3.308, 16.853], [5.631, 9.695, 18.928], [9.183, 4.221, 21.05], [7.424, 5.632, 20.569], [0.486, 6.074, 18.556], [4.159, 0.606, 18.316], [3.77, 2.343, 17.449], [5.68, 4.225, 21.052], [2.19, 2.788, 22.576], [9.048, 6.864, 18.585], [2.188, 8.038, 22.577], [10.302, 10.169, 16.57], [2.221, 9.961, 18.609], [5.952, 1.725, 18.353], [7.442, 8.356, 20.767], [9.047, 1.558, 18.374], [5.683, 5.593, 22.53], [9.251, 9.578, 18.904], [3.926, 0.376, 20.564], [9.564, 3.511, 15.387], [5.688, 9.467, 21.048], [5.68, 2.786, 22.576], [6.192, 5.153, 15.952], [3.939, 8.352, 20.759], [7.434, 9.641, 16.993], [3.932, 1.636, 22.145], [2.277, 3.525, 16.897], [3.935, 3.1, 20.751], [5.501, 4.501, 18.821], [7.437, 6.885, 22.153], [0.44, 8.356, 20.757], [0.442, 5.633, 20.564], [7.43, 3.106, 20.757], [0.348, 0.384, 18.376], [0.44, 6.889, 22.147], [2.189, 9.474, 21.05], [3.942, 5.629, 20.568], [5.589, 8.433, 17.209], [2.207, 2.858, 15.007], [2.194, 4.544, 18.834], [7.433, 1.639, 22.147], [9.193, 8.036, 22.579], [3.747, 4.971, 16.672], [7.584, 3.926, 17.574], [7.407, 6.159, 15.547], [8.255, 8.057, 13.819], [7.705, 2.177, 12.957], [4.197, 4.536, 11.8], [8.325, 8.755, 12.469], [6.153, 0.635, 9.869], [7.26, 7.199, 16.831], [2.175, 8.2, 17.916], [1.666, 7.715, 13.036], [0.635, 7.794, 17.349], [6.32, 9.81, 12.447], [5.373, 10.117, 15.149], [7.112, 6.99, 14.147], [4.738, 5.084, 15.269], [6.329, 0.248, 14.152]]}, "structure_after_r2SCAN": {"cell_angstrom": [10.5, 10.5, 28.0], "elements": "Si Si O O O Si O Si Si O O Si O O Si O O O O O O Si O O Si Si Si Si O O O Si O O O O Si O Si O O O O O Si O O O Si O O Si O Si O O Si O O O Si O Si O O O O O Si O Si O O O O Hf O Hf O Hf O O Hf O Hf Hf O O Hf O O O Hf O Hf O Hf O O O Hf O Hf O Hf Hf O Hf O O O O O O O O O O O O Hf O O O O Hf Hf O O Hf O O O Hf Hf Hf O Hf O O Hf O O O Be Be O Be O Li O Be O O Li Be O Be O", "tags": "011011000100011110110110101111011001110111111100100100111010000011000100212111112222122221121212211111221112212111212121221212121222212221112211111111111111111", "positions_angstrom": [[5.265, 9.789, 6.477], [7.503, 5.795, 9.524], [1.246, 1.733, 17.546], [4.364, 3.748, 6.882], [8.564, 5.293, 10.648], [10.517, 4.59, 15.245], [2.082, 4.79, 7.532], [4.171, 7.804, 8.49], [0.012, 1.104, 7.204], [3.067, 9.601, 12.221], [4.382, 6.175, 8.209], [0.307, 8.926, 6.212], [2.952, 1.602, 7.687], [9.195, 0.347, 14.388], [9.409, 9.282, 11.314], [5.532, 7.757, 12.418], [3.315, 3.916, 12.795], [5.263, 8.869, 7.854], [9.662, 2.948, 11.188], [8.918, 0.319, 11.034], [6.665, 4.502, 9.002], [5.013, 7.062, 11.04], [1.793, 2.937, 9.406], [0.81, 10.486, 6.315], [10.239, 9.732, 14.847], [8.231, 9.89, 6.449], [1.658, 9.035, 12.703], [5.848, 7.002, 13.854], [1.071, 5.021, 14.146], [5.318, 0.015, 11.098], [0.596, 0.721, 8.702], [8.489, 1.842, 11.416], [7.35, 1.73, 15.677], [3.448, 6.298, 5.841], [4.139, 8.991, 5.551], [4.887, 5.746, 14.016], [3.837, 0.357, 11.543], [7.387, 2.159, 10.233], [2.056, 1.378, 9.02], [5.01, 3.052, 14.654], [9.246, 8.349, 10.001], [1.133, 9.781, 14.05], [6.387, 6.743, 10.227], [5.511, 3.659, 11.242], [9.953, 4.439, 10.582], [3.813, 1.444, 12.757], [1.498, 8.148, 5.421], [10.365, 4.466, 9.008], [7.698, 1.016, 14.28], [6.758, 9.815, 5.79], [2.825, 8.132, 7.632], [6.201, 3.236, 9.9], [8.307, 6.558, 8.301], [2.994, 7.885, 6.024], [4.144, 8.035, 10.067], [2.884, 0.728, 10.227], [3.67, 2.649, 13.811], [8.932, 0.849, 6.841], [0.49, 9.292, 11.61], [9.318, 9.075, 5.523], [3.603, 5.219, 7.102], [0.397, 2.699, 7.093], [4.455, 2.186, 7.488], [5.073, 0.924, 6.651], [5.633, 8.135, 14.988], [0.655, 5.16, 11.355], [5.297, 2.321, 8.887], [10.45, 8.149, 7.63], [1.056, 3.74, 8.202], [3.994, 5.851, 11.398], [9.045, 8.014, 8.46], [8.076, 9.159, 7.882], [2.572, 5.122, 22.383], [4.022, 7.367, 17.214], [9.568, 5.122, 22.38], [9.472, 7.831, 16.952], [6.036, 6.552, 18.598], [4.219, 5.576, 18.364], [9.367, 5.661, 15.559], [7.793, -0.021, 18.346], [9.561, 2.312, 22.439], [2.567, -0.129, 22.389], [0.819, 1.163, 22.017], [0.823, -0.09, 20.434], [9.8, 2.787, 17.266], [9.575, 9.001, 20.92], [9.573, -0.127, 22.391], [0.818, 2.636, 20.631], [4.32, 6.412, 22.016], [9.525, 8.246, 14.79], [0.899, 4.448, 16.696], [6.07, 7.562, 22.443], [7.648, 5.311, 18.302], [6.066, -0.129, 22.376], [2.066, 5.578, 12.6], [7.828, -0.096, 20.433], [2.571, 3.749, 20.912], [9.911, 3.998, 18.838], [2.546, 6.656, 18.98], [5.06, 9.92, 16.484], [6.077, 2.912, 16.766], [6.011, 9.251, 18.806], [9.566, 3.747, 20.914], [7.806, 5.158, 20.433], [0.849, 5.653, 18.437], [4.528, 0.183, 18.214], [4.127, 1.902, 17.323], [6.063, 3.751, 20.916], [2.572, 2.314, 22.44], [9.416, 6.432, 18.448], [2.57, 7.564, 22.442], [10.58, 9.783, 16.435], [2.584, 9.491, 18.484], [6.314, 1.281, 18.237], [7.825, 7.882, 20.631], [9.412, 1.119, 18.261], [6.065, 5.12, 22.394], [9.615, 9.128, 18.765], [4.308, -0.098, 20.428], [9.916, 3.099, 15.265], [6.071, 8.993, 20.912], [6.063, 2.312, 22.44], [6.58, 4.71, 15.784], [4.321, 7.878, 20.623], [7.79, 9.209, 16.851], [4.315, 1.162, 22.009], [2.634, 3.09, 16.808], [4.317, 2.626, 20.615], [5.868, 4.049, 18.685], [7.819, 6.411, 22.018], [0.823, 7.882, 20.621], [0.825, 5.159, 20.428], [7.813, 2.632, 20.621], [0.713, -0.073, 18.246], [0.823, 6.415, 22.011], [2.572, 9.0, 20.914], [4.324, 5.155, 20.432], [5.951, 7.989, 17.114], [2.493, 2.511, 14.902], [2.567, 4.1, 18.704], [7.816, 1.165, 22.012], [9.575, 7.562, 22.443], [4.152, 4.515, 16.557], [7.946, 3.491, 17.467], [7.756, 5.758, 15.405], [8.516, 7.787, 13.688], [7.844, 1.905, 12.894], [4.46, 4.449, 11.895], [8.453, 8.648, 12.433], [6.29, 0.543, 9.71], [7.606, 6.766, 16.701], [2.548, 7.769, 17.813], [1.888, 7.471, 12.947], [1.0, 7.387, 17.23], [6.435, 9.589, 12.308], [5.677, 9.701, 15.073], [7.455, 6.648, 13.987], [5.131, 4.65, 15.107], [6.535, -0.096, 14.037]]}, "run_times": ["melt and quench of 2 cells with the learned potential PET-MAD, 64 runs (159 atoms): 2,230 to 5,603 s each on 4 vCPUs (AMD EPYC, Intel Xeon).", "r²SCAN relaxation, 128 runs (159 atoms): 107 to 1,411 s each on 16 vCPUs (AMD EPYC, Intel Xeon).", "HSE06 single point, 4 runs (159 atoms): 487 to 757 s each on 16 vCPUs (AMD EPYC, Intel Xeon)."]}